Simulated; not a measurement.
{"formula": "Ca3GeO", "space_group": "Pnma", "property": "Seebeck coefficient against doping and temperature", "of": {"carriers": "holes"}, "method": {"name": "Boltzmann equation at a constant relaxation time, on r²SCAN's bands with spin–orbit coupling", "program": "The DFT code and BoltzTraP2 26.3.1", "known_error": "In our tests on 18 doped crystals with gaps under 1 eV in r²SCAN, it missed 76 measured coefficients by 24 μV/K in the median, and nine in ten by under 100. Our checks add no k-points between the lines that a note describes, so a value can occasionally be off by several times what they show, above all where many bands cross near an edge, as in a supercell."}, "notes": ["The undoped values hang on the gap, and the coefficient above all on the assumption that electrons and holes have the same relaxation time. At 300 K they hold only for a perfect crystal, since a real one's defects can outnumber so few carriers.", "Each mass is that of one parabolic band with as many holes and the same conductivity or Seebeck coefficient. Those are of the holes alone, and count the undoped crystal's own among them.", "The values without an axis are for grains of all orientations side by side.", "While one sign of carrier conducts, the coefficient depends on how the relaxation time changes with energy, and not on its length. The second set of values has scattering in proportion to the density of states, which in doped crystals missed measurements by more, nearly always falling short, and sometimes had the wrong sign.", "Doping only moves the Fermi level in the static crystal's bands, which is crude at 10²¹ per cm³. Phonon drag and polarons are left out, and whether the crystal can be so doped or so heated isn't calculated."], "caution": "Some of these results are doubtful; see the notes after them.", "values": {"net_doping_per_cm3": [1e+18, 1e+19, 1e+20, 1e+21], "seebeck_coefficient_microvolt_per_K": {"300 K": [341, 169, 72, null], "600 K": [348, 278, 134, 51], "900 K": [87, 288, 186, 75]}, "seebeck_coefficient_with_scattering_by_density_of_states_microvolt_per_K": {"300 K": [252, null, 22, null], "600 K": [283, 180, 52, -8], "900 K": [null, 194, 87, -5]}, "seebeck_coefficient_by_axis_microvolt_per_K": {"a": {"300 K": [340, 169, 73, null], "600 K": [346, 279, 135, 52], "900 K": [81, 287, 187, 77]}, "b": {"300 K": [null, null, 72, null], "600 K": [null, null, 133, 49], "900 K": [null, 288, 184, 73]}, "c": {"300 K": [342, 169, 72, null], "600 K": [350, 279, 134, 51], "900 K": [89, 288, 186, 75]}}, "conductivity_over_relaxation_time_1e18_per_ohm_m_s": {"300 K": [null, 1.4, 11, null], "600 K": [0.16, 1.2, 10, 63], "900 K": [0.64, 1.2, 9.3, 59]}, "conductivity_over_relaxation_time_by_axis_1e18_per_ohm_m_s": {"a": {"300 K": [0.15, 1.4, 11, null], "600 K": [0.16, 1.2, 10, 64], "900 K": [0.64, 1.2, 9.3, 59]}, "b": {"300 K": [null, null, 11, null], "600 K": [null, null, 10, 63], "900 K": [null, 1.2, 9.4, 58]}, "c": {"300 K": [0.15, 1.4, 11, null], "600 K": [0.16, 1.2, 10, 63], "900 K": [0.64, 1.2, 9.3, 58]}}, "undoped_seebeck_coefficient_microvolt_per_K": {"300 K": null, "600 K": null, "900 K": 32}, "undoped_seebeck_coefficient_with_scattering_by_density_of_states_microvolt_per_K": {"300 K": null, "600 K": null, "900 K": 36}, "undoped_seebeck_coefficient_by_axis_microvolt_per_K": {"a": {"300 K": null, "600 K": 8, "900 K": 25}, "b": {"300 K": null, "600 K": null, "900 K": null}, "c": {"300 K": null, "600 K": 20, "900 K": 34}}, "undoped_conductivity_over_relaxation_time_1e18_per_ohm_m_s": {"300 K": null, "600 K": 0.095, "900 K": 0.63}, "undoped_conductivity_over_relaxation_time_by_axis_1e18_per_ohm_m_s": {"a": {"300 K": 0.00073, "600 K": 0.095, "900 K": 0.63}, "b": {"300 K": null, "600 K": null, "900 K": null}, "c": {"300 K": 0.00072, "600 K": 0.093, "900 K": 0.62}}, "undoped_carriers_of_each_sign_per_cm3": {"300 K": 2400000000000000.0, "600 K": 3.9e+17, "900 K": 3.2e+18}, "fermi_level_below_the_valence_band_top_eV": {"300 K": [-0.03, 0.05, 0.19, null], "600 K": [-0.12, 0.0, 0.17, 0.49], "900 K": [-0.17, -0.08, 0.13, 0.46]}, "conductivity_mass_in_electron_masses": {"300 K": [null, 0.2, 0.26, null], "600 K": [0.23, 0.23, 0.27, 0.44], "900 K": [0.27, 0.27, 0.3, 0.48]}, "seebeck_mass_in_electron_masses": {"300 K": [0.3, 0.34, 0.54, null], "600 K": [0.41, 0.43, 0.56, 0.85], "900 K": [0.52, 0.53, 0.61, 0.86]}, "highest_power_factor_over_relaxation_time_1e10_W_per_m_K2_s": {"300 K": null, "600 K": 20, "900 K": 38}, "doping_at_that_power_factor_per_cm3": {"300 K": null, "600 K": 2e+20, "900 K": 3e+20}, "seebeck_coefficient_at_that_power_factor_microvolt_per_K": {"300 K": null, "600 K": 98, "900 K": 119}, "with_a_coefficient_of_at_least_100_microvolt_per_K": {"highest_power_factor_over_relaxation_time_1e10_W_per_m_K2_s": {"300 K": null, "600 K": 20}, "doping_at_that_power_factor_per_cm3": {"300 K": null, "600 K": 2e+20}, "seebeck_coefficient_at_that_power_factor_microvolt_per_K": {"300 K": null, "600 K": 101}}, "gap_of_these_bands_eV": 0.38}, "structure": {"cell": {"a": 6.649, "b": 9.413, "c": 6.669}, "sites": [["Ca", "4c", 0.002, 0.25, 0.0384], ["Ca", "8d", 0.2353, 0.0195, 0.7353], ["Ge", "4c", 0.4934, 0.25, -0.0011], ["O", "4a", 0, 0, 0]], "relaxed_in": "r²SCAN", "starting_structure": "a measured one from the Crystallography Open Database"}, "ground_state": {"method": "r²SCAN", "program": "dft", "energy_above_hull_meV_per_atom": 0, "magnetic_order": "none"}, "notes_on_the_results": {"notes": ["The undoped crystal's own electrons and holes change the coefficient by 10 μV/K or more up to 10¹⁸ per cm³ at 600 K and up to 10¹⁹ at 900 K, and the second set's often at heavier doping and lower temperature too. Those values hang on the gap, and on giving electrons and holes the same relaxation time. r²SCAN usually makes a gap too narrow. HSE06 gives these bands a gap of 0.65 eV.", "The bands have a gap of 0.38 eV, against a gap of 0.43 eV without spin–orbit coupling.", "Within 0.3 eV of their top, the valence bands have maxima at Γ (one valley), at Γ (one valley, 0.02 eV lower) and at Γ (one valley, 0.16 eV lower).", "The sums count the calculated bands' states within 1.2 eV of the band edges, with BoltzTraP2's limit on the Fermi function's argument (fd._FD_XMAX) set to 60. For the second set, our script finds the mean squared velocity at each energy in bins of 0.005 meV, on up to eight randomly shifted k-meshes.", "BoltzTraP2 interpolated the bands from 674 k-points that symmetry leaves distinct, and misses further points near the edges by about 1 meV. The crystal's lattice planes lie up to 9.4 Å apart, so each k-point near a band edge was put on a line of 12 across the zone, at right angles to those planes. As a check, the sums were repeated with lines of half as many, and with a Fourier series that is smoother from one line to the next, each time with other random shifts. That changes the given tables of Seebeck coefficients and conductivities by 5% or less, with a coefficient's size taken as at least 86 μV/K and at most 500. Any that it changes by over 5%, or doesn't give, is null, as is an axis's coefficient wherever its conductivity is. So is any mass or power factor that rests on one, or itself changes by over 10%, or whose best doping isn't settled.", "A Seebeck coefficient is also null where the Fermi level would lie over 0.5 eV beyond the gap, which wasn't calculated.", "The highest power factor is sought among the dopings of 10¹⁷ to 10²¹ per cm³ that give the coefficient the carriers' own sign, and leave the Fermi level within 0.5 eV of the gap. At 600 K its coefficient is under 100 μV/K in size, so the carriers' own conduction of heat would leave a poor thermoelectric.", "The remaining notes are on the crystal's structure and ground state.", "In r²SCAN, a gap as narrow as this crystal's is often half the real one, or less."]}, "run_times": {"this_property": ["r²SCAN+SOC single point with band energies, 7 runs (20 atoms, 54 k-points): from 37 s (bands at 26 k-points) to 2.8 min (bands at 162 k-points) on 16 vCPUs, summing to 13 min.", "BoltzTraP2, band interpolation and Boltzmann transport, 3 runs (20 atoms, 15 bands): from 14 s to 20 s (both of those: 674 irreducible k-points) on 4 vCPUs (AMD EPYC), summing to 50 s.", "BoltzTraP2, band interpolation and search for valleys (20 atoms, 15 bands, 194 irreducible k-points): 5 s on 4 vCPUs (AMD EPYC).", "Together these used 3.4 vCPU-hours."]}}